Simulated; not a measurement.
{"formula": "Mg6Ag5Sn", "space_group": "Immm", "property": "orbital make-up of the electronic states", "method": {"name": "r²SCAN, with Löwdin's projections of the states", "program": "our DFT code", "known_error": "In our tests on 61 crystals, our DFT code and VASP agreed within 0.05 eV on a centre and 1 point on a share nine times in ten, but another choice of orbitals often changes a share by 10 to 60% of itself, and typically moves a centre by 0.1 eV, or by 0.3 for an early metal's d and 0.7 for a metal's p."}, "notes": ["Our DFT code projects the states on free atoms' orbitals, made orthogonal by Löwdin's method, and our own script averages over energy, so counts and shares are approximate.", "A shell's centre is the mean energy of the middle 80% of its filled states, over all its element's atoms, and its marks are the means around their 10% and 90% points. Its count includes its share of the bonds, so a formally empty shell has one too.", "Energies are from the Fermi level, and states are counted down to −12 eV, or −17 for Sn 5s and Sn 5p. A shell may have gaps between its marks, so its centre is a mean and needn't be a level. Weight in a distant band can pull a mark far out, and the centre too.", "Densities of states are of both spins, and are converged to about 5%, except beside narrow peaks and in dips. Those at the Fermi level are averaged over about 0.1 eV, so beside a steep edge they take in its tail.", "These states are calculated without spin–orbit coupling, which would split Sn 5p."], "caution": "Some of these results are doubtful; see the notes after them.", "values": {"filled_shells": {"Ag 4d": {"electrons_per_atom": 9.9, "centre_eV": -5.46, "lower_mark_eV": -6.1, "upper_mark_eV": -4.8}, "Sn 5s": {"electrons_per_atom": 1.8, "centre_eV": -7.69, "lower_mark_eV": -9.3, "upper_mark_eV": -2.8}, "Sn 5p": {"electrons_per_atom": 4.1, "centre_eV": -3.08, "lower_mark_eV": -6.1, "upper_mark_eV": -0.8}}, "states_at_the_fermi_level_per_eV_per_atom": 0.26, "mean_states_per_eV_per_atom_in_ranges_from_the_fermi_level": {"−1.5 to 0 eV": 0.28, "−0.3 to 0 eV": 0.27, "0 to 0.3 eV": 0.27, "0 to 1.5 eV": 0.28}, "shares_at_the_fermi_level_percent": {"Sn 5p": 12, "Ag 4d": 4, "Sn 5s": 2, "the rest": 82}, "states_at_the_fermi_level_per_eV_per_atom_of_its_element": {"Ag 4d": 0.024, "Sn 5s": 0.058, "Sn 5p": 0.37}}, "structure": {"cell": {"a": 4.645, "b": 6.942, "c": 14.007}, "sites": [["Mg", "4g", 0, 0.2318, 0], ["Mg", "8l", 0, 0.2586, 0.328], ["Ag", "2b", 0, 0.5, 0.5], ["Ag", "4i", 0, 0, 0.1668], ["Ag", "4j", 0.5, 0, 0.3357], ["Sn", "2c", 0.5, 0.5, 0]], "relaxed_in": "r²SCAN", "starting_structure": "a calculated one from the Alexandria database"}, "ground_state": {"method": "r²SCAN", "program": "our DFT code", "energy_above_hull_meV_per_atom": 28, "magnetic_order": "none"}, "notes_on_the_results": {"notes": ["Within 1.5 eV of the Fermi level the density of states, per eV and atom and averaged over about 0.1 eV, is highest (0.33) at −1.20 eV. Within 1.5 eV of the Fermi level it is lowest (0.26) at −0.35 eV.", "The rest of the states lies in shells that aren't named, such as most elements' outer s, or in no orbital, as between the atoms. At the Fermi level it is so large that the named shells are a poor description. Most metals' empty p shells aren't projected on, so their neighbours' counts and shares take in part of that weight."]}, "run_times": {"this_property": ["Our DFT code, r²SCAN single point with density of states (12 atoms, 8×8×8 k-mesh, 15×15×15 k-mesh for the density of states): 63 s on 16 vCPUs (AMD EPYC)."]}}